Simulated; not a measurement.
{"formula": "Eu5Ru2O12", "space_group": "C2/m", "property": "lattice thermal conductivity", "of": {"temperature_K": 600}, "method": {"name": "the phonons' Boltzmann equation with three-phonon, four-phonon and isotope scattering but none by spins, and wave-like tunnelling between branches, on forces from r²SCAN", "program": "The DFT code, phono3py 4.13 and FourPhonon 1.3, with our own scripts for the force constants", "known_error": "In our test of r²SCAN near 300 K on 44 crystals that are bonded in three dimensions, it lay typically 13% above single crystals' measured values and 50% above polycrystals', and one in ten was off by a factor of 2. None of those was a metal or a magnet, or held hydrogen."}, "notes": ["The crystal is taken as perfectly ordered, and any mixing of its elements on one kind of site, as in a solid solution, would usually lower the conductivity, and greatly if their masses differ widely.", "The conductivity is a mean over directions, for the perfect lattice as it is at 0 K, whether or not that survives to this temperature.", "The force constants were fitted to the forces in 38 randomly displaced supercells, without the long-range forces of Born charges, for which the crystal's gap in r²SCAN is too narrow.", "The strongest bonds set the cubic forces' share, which says little of a loosely held atom.", "The carriers' medians are weighted by the heat that each mode carries, and that of the free path needn't be the product of the other two. These medians follow whichever modes still carry the heat, so more scattering can raise them.", "Branches are counted from the lowest at each wavevector.", "The phonons' mesh has 378 wavevectors, and a listed mode's share of the heat is that of all its equivalent wavevectors together. The modes nearest Γ also stand for the longer waves that the mesh misses, so their shares, and those of the lowest frequencies, depend on the mesh.", "Tunnelling between branches is in the conductivity, and is left out of the shares of the heat and of the medians.", "An element's sites are numbered in the order in which the structure lists them.", "The heat capacity and the diffusivity too are the vibrations' alone.", "Wavevectors q are in the reciprocal axes of the conventional cell.", "The remaining notes are on the crystal's structure and ground state.", "r²SCAN puts Eu's filled 4f levels too high, which narrows the gap of a compound of divalent Eu or closes it, and its volume can be 5% too small. It also binds trivalent Eu too weakly, by about 0.6 eV for each Eu atom beyond its usual error, in our test against measurement.", "Beside the open 4f shell of trivalent Ce, Eu or Yb, the gap in r²SCAN usually opens at the 4f levels, and was 4 to 8 times too narrow in our tests on five oxides.", "r²SCAN can choose the wrong magnetic order, or give one to a crystal that really has none."], "caution": "The crystal's structure or ground state is in some doubt; see the notes after the results.", "structure": {"cell": {"a": 12.561, "b": 5.849, "c": 7.495, "beta": 107.53}, "sites": [["Eu", "2a", 0, 0, 0], ["Eu", "4i", 0.3061, 0, 0.1427], ["Eu", "4i", 0.3112, 0, 0.6693], ["Ru", "4h", 0, 0.2357, 0.5], ["O", "4i", 0.0006, 0, 0.6878], ["O", "4i", 0.4993, 0, 0.3248], ["O", "8j", 0.1542, 0.2503, 0.0761], ["O", "8j", 0.1605, 0.2573, 0.5797]], "relaxed_in": "r²SCAN", "starting_structure": "a calculated one from the Open Quantum Materials Database"}, "values": {"conductivity_W_per_m_K": 4.2, "conductivity_by_axis_W_per_m_K": {"a": 3.9, "b": 5.2, "c": 3.4}, "principal_conductivities_W_per_m_K": [3.4, 4.0, 5.2], "isotopically_pure_conductivity_W_per_m_K": 4.2, "conductivity_in_100_nm_grains_W_per_m_K": 3.1, "conductivity_by_axis_within_one_100_nm_grain_W_per_m_K": {"a": 2.9, "b": 4.1, "c": 2.4}, "frequency_below_which_heat_is_carried_in_100_nm_grains_cm-1": {"50%": 72, "90%": 289}, "percent_of_heat_by_the_lowest_three_branches_in_100_nm_grains": 61, "lattice_thermal_diffusivity_mm2_per_s": 1.5, "isochoric_heat_capacity_MJ_per_m3_K": 2.83, "heat_carriers": {"median_free_path_nm": 28, "median_speed_km_per_s": 2.7, "median_lifetime_ps": 7.6, "percent_of_heat_capacity_that_carries_half_the_heat": 0.8}, "frequency_below_which_heat_is_carried_cm-1": {"50%": 59, "90%": 220}, "percent_of_heat_by_frequency_cm-1": {"0 to 50": 38, "50 to 100": 37, "100 to 150": 10, "150 to 200": 4, "200 to 250": 1, "250 to 300": 2, "300 to 350": 2, "350 to 400": 2, "over 400": 3}, "percent_of_heat_by_branch": {"1": 20, "2": 27, "3": 24, "4": 3, "5": 3, "6": 2, "7 to 57": 22}, "modes_that_carry_the_most_heat": [{"branch": 3, "at": "q = (0, 1/9, 0)", "equivalent_wavevectors": 2, "frequency_cm-1": 36, "speed_km_per_s": 5.5, "lifetime_ps": 37, "percent_of_heat": 3.7}, {"branch": 3, "at": "q = (0, 0, 1/7)", "equivalent_wavevectors": 2, "frequency_cm-1": 37, "speed_km_per_s": 5.5, "lifetime_ps": 33, "percent_of_heat": 3.5}, {"branch": 2, "at": "q = (0, 1/9, 1/7)", "equivalent_wavevectors": 4, "frequency_cm-1": 29, "speed_km_per_s": 3.0, "lifetime_ps": 53, "percent_of_heat": 3.0}, {"branch": 2, "at": "q = (1/3, 0, 0)", "equivalent_wavevectors": 2, "frequency_cm-1": 26, "speed_km_per_s": 2.7, "lifetime_ps": 67, "percent_of_heat": 2.5}, {"branch": 3, "at": "q = (0, 1/9, 1/7)", "equivalent_wavevectors": 4, "frequency_cm-1": 47, "speed_km_per_s": 5.0, "lifetime_ps": 14, "percent_of_heat": 2.1}, {"branch": 3, "at": "q = (1/3, 0, −1/7)", "equivalent_wavevectors": 2, "frequency_cm-1": 54, "speed_km_per_s": 5.2, "lifetime_ps": 16, "percent_of_heat": 2.1}, {"branch": 2, "at": "q = (0, 0, 1/7)", "equivalent_wavevectors": 2, "frequency_cm-1": 19, "speed_km_per_s": 2.8, "lifetime_ps": 65, "percent_of_heat": 1.9}, {"branch": 3, "at": "q = (1/3, 0, 0)", "equivalent_wavevectors": 2, "frequency_cm-1": 55, "speed_km_per_s": 5.6, "lifetime_ps": 10, "percent_of_heat": 1.6}], "heat_capacity_weighted_anharmonic_linewidth_percent_of_frequency": 2.9, "cubic_forces_at_classical_thermal_displacements_percent_of_harmonic": 23, "four_phonon_percent_of_heat_carrying_phonons_scattering": 8, "tunnelling_percent_of_conductivity": 11}, "ground_state": {"method": "r²SCAN", "program": "dft", "energy_above_hull_meV_per_atom": 0, "magnetic_order": "antiferromagnetic"}, "notes_on_the_results": {"notes": ["The direction of the lowest principal value lies 7° from c.", "The forces are those of the antiferromagnetic state that was calculated, at 0 K. Its spins then have less symmetry than the crystal, so the fit averages the force constants over their domains, and misses the harmonic forces by 3.5%. Heat that the spins carry is left out, and so is their scattering of phonons. That scattering would lower the lattice's part, above all where the spins are disordered. In our test at 300 K, MnF₂, MnO and MnTe, and NiO and Fe₂O₃ with a U, came out at 0.7 to 1.4 times their measured conductivities, but Cr₂O₃ at 3.4 times.", "The conductivity would be 8% higher without four-phonon scattering, and unchanged in the relaxation-time approximation.", "Our own correction for the longest sound waves, which phono3py's mesh samples poorly, gives 13% of the conductivity.", "The grains' walls are taken to scatter every phonon. The conductivity in grains includes 0.44 W/(m K) of tunnelling, which was calculated again with the walls' scattering added to the modes' widths. The values by axis within one grain include tunnelling.", "Tunnelling isn't calculated again for the mean values without four-phonon scattering and with one isotope of each element, but is held at 0.44 W/(m K).", "By the fitted force constants, the lowest optical mode at Γ is 90 cm⁻¹, moving the atoms mostly along b, with 48% of its kinetic energy on Ru, 35% on Eu (27% on Eu1) and 17% on O; and the lowest mode of the waves that double the cell, at q = (0, 0, 1/2), is 51 cm⁻¹, moving the atoms mostly along b, with 46% of its kinetic energy on Ru, 31% on Eu (26% on Eu3) and 24% on O. A mode can be low because its atoms are heavy, so these shares needn't show which atom is held most loosely.", "A separate calculation of its harmonic spectrum, by frozen waves, found no imaginary mode at its own wavevectors.", "The remaining notes are on the crystal's structure and ground state.", "Its Eu has a moment of about 6 μB, which marks it as trivalent, or nearly so. The real trivalent ion has no moment in its ground state, since its orbital moment, which is left out here, cancels its spin. r²SCAN also puts its one empty majority-spin 4f level at or just above the Fermi level, which closes any real gap or makes it far too narrow.", "In its magnetic order, a distortion strains the crystal by up to 0.7% and shifts atoms by up to 0.03 Å, which is averaged out in the structure that is given.", "The ground state leaves out spin–orbit coupling, which is strong on Ru, and can change or remove the moments, and with them the order and any gap."]}, "run_times": {"this_property": ["Drawing of randomly displaced supercells: 2 s on 4 vCPUs (Intel Xeon).", "r²SCAN single point, 41 runs (spin-polarised): from 3.4 min (114 atoms, 12 k-points) to 41 min (190 atoms, 18 k-points) on 16 vCPUs (AMD EPYC), summing to 7.2 h.", "r²SCAN single point (190 atoms, 16 k-points, spin-polarised): 12 min on 32 vCPUs (AMD EPYC).", "phono3py and FourPhonon, phonon Boltzmann transport with three-phonon scattering and randomly sampled four-phonon processes, after a fit of force constants to given forces (19 atoms, 378 three-phonon q-points): 7.8 min on 16 vCPUs (AMD EPYC).", "Together these used 124 vCPU-hours."]}}